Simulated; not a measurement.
{"formula": "Y6BiP2Se3", "space_group": "C2/m", "property": "orbital make-up of the electronic states", "method": {"name": "r²SCAN+rVV10, with Löwdin's projections of the states", "program": "our DFT code", "known_error": "In our tests on 61 crystals, our DFT code and VASP agreed within 0.05 eV on a centre and 1 point on a share nine times in ten, but another choice of orbitals often changes a share by 10 to 60% of itself, and typically moves a centre by 0.1 eV, or by 0.3 for an early metal's d and 0.7 for a metal's p."}, "notes": ["Our DFT code projects the states on free atoms' orbitals, made orthogonal by Löwdin's method, and our own script averages over energy, so counts and shares are approximate.", "A shell's centre is the mean energy of the middle 80% of its filled states, over all its element's atoms, and its marks are the means around their 10% and 90% points. Its count includes its share of the bonds, so a formally empty shell has one too.", "Energies are from the Fermi level, and states are counted down to −17 eV. A shell may have gaps between its marks, so its centre is a mean and needn't be a level. Weight in a distant band can pull a mark far out, and the centre too.", "Densities of states are of both spins, and are converged to about 5%, except beside narrow peaks and in dips. Those at the Fermi level are averaged over about 0.1 eV, so beside a steep edge they take in its tail.", "The rest of the states lies in shells that aren't named, such as most elements' outer s, or in no orbital, as between the atoms. Most metals' empty p shells aren't projected on, so their neighbours' counts and shares take in part of that weight.", "The d shell of Y is wide enough to take in part of the neighbours' states, so its weight in the filled states and at the Fermi level can be too high.", "These states are calculated without spin–orbit coupling, which would split Bi 6p and Se 4p."], "structure": {"cell": {"a": 17.939, "b": 4.088, "c": 8.284, "beta": 103.08}, "sites": [["Y", "4i", 0.1732, 0, 0.5735], ["Y", "4i", 0.1738, 0, 0.1103], ["Y", "4i", 0.4904, 0, 0.7314], ["Bi", "2a", 0, 0, 0], ["P", "4i", 0.3317, 0, 0.6622], ["Se", "2c", 0, 0, 0.5], ["Se", "4i", 0.3372, 0, 0.1655]], "relaxed_in": "r²SCAN+rVV10", "starting_structure": "a calculated one from the Alexandria database"}, "values": {"filled_shells": {"Y 4d": {"electrons_per_atom": 2.1, "centre_eV": null, "lower_mark_eV": null, "upper_mark_eV": -0.4}, "Bi 6s": {"electrons_per_atom": 1.5, "centre_eV": -11.48, "lower_mark_eV": -11.7, "upper_mark_eV": -10.7}, "Bi 6p": {"electrons_per_atom": 3.8, "centre_eV": -2.75, "lower_mark_eV": -4.6, "upper_mark_eV": -1.7}, "P 3p": {"electrons_per_atom": 4.0, "centre_eV": -3.44, "lower_mark_eV": -4.6, "upper_mark_eV": -2.7}, "Se 4p": {"electrons_per_atom": 4.7, "centre_eV": -4.74, "lower_mark_eV": -5.7, "upper_mark_eV": -3.4}}, "states_at_the_fermi_level_per_eV_per_atom": 0.32, "mean_states_per_eV_per_atom_in_ranges_from_the_fermi_level": {"−1.5 to 0 eV": 0.18, "−0.3 to 0 eV": 0.33, "0 to 0.3 eV": 0.28, "0 to 1.5 eV": 0.49}, "shares_at_the_fermi_level_percent": {"Y 4d": 83, "Se 4p": 5, "Bi 6p": 3, "P 3p": 2, "the rest": 6}, "states_at_the_fermi_level_per_eV_per_atom_of_its_element": {"Y 4d": 0.53, "Bi 6s": 0.005, "Bi 6p": 0.13, "P 3p": 0.044, "Se 4p": 0.066}}, "ground_state": {"method": "r²SCAN+rVV10", "program": "our DFT code", "energy_above_hull_meV_per_atom": 41, "magnetic_order": "none"}, "notes_on_the_results": {"notes": ["Part of Y 4d lies far down, among the s bands, which pull its lower mark down to −9.6 eV, and can pull its centre too, which comes out at −3.58 eV, so neither is given as a value.", "Within 1.5 eV of the Fermi level the density of states, per eV and atom and averaged over about 0.1 eV, is highest (0.77) at the upper end of that range. Within 1.5 eV of the Fermi level it is lowest (0.070) at −1.20 eV."]}, "run_times": {"this_property": ["Our DFT code, r²SCAN+rVV10 single point with density of states (12 atoms, 405 k-points, 2,312-point k-mesh for the density of states): 1.7 min on 16 vCPUs (AMD EPYC)."]}}